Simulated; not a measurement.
{"property": "core-level binding energies and their shifts (XPS)", "surface": "bare Mo(110)", "species": "Si(nPr)Cl3 (trichloro(propyl)silane), after a reaction on the surface. It is split into C3H7Si (bonded to the surface's Mo) and 3 × Cl (bonded to the surface's Mo). Within the adsorbate 3 Si–Cl bonds opened.", "structure_from": "r²SCAN+rVV10 in our DFT code relaxed it, after a search with a learned potential. That search was for the whole adsorbate and met this product on the way, so other products may lie lower, and the barrier to it wasn't calculated. In that functional it lies at -5.90 eV from the clean slab and the free adsorbate.", "series": ["Core levels of the products of the adsorption of Si(nPr)Cl3 on the close-packed faces of bare metals, changing the metal", "Core levels of the products of the adsorption of Si(nPr)Cl3 on the metals, nitrides and oxides that meet in selective deposition, changing the surface"], "slab": "The slab was cut from the bulk crystal, with 4 atomic layers. The lowest 2 are held at the bulk's places. Here its cell has 64 Mo, Si, 3 C, 7 H and 3 Cl in all, on 1.12 nm², which makes 0.89 of the added species per nm².", "definition": "A binding energy is the energy that takes one electron out of that atom's core shell, with the other electrons relaxed and the nuclei held, as in the main line of an X-ray photoelectron spectrum (XPS). It counts from the Fermi level. For a shift from a gas, the clean face's work function is added. A shift is this line less the other, so that a positive one is a higher binding energy. Its initial-state part is the change in the depth of the shell's Kohn–Sham level without a hole, and its final-state part is the rest, which is negative where the hole is better screened. Satellites, multiplets and vibrations are left out.", "method": "Plane-wave PAW DFT in VASP 6.6.1, in r²SCAN, RPBE and PBEsol, all on that one structure, with a cutoff of 450 eV, real-space projectors, Gaussian smearing of 0.15 eV, a Γ-centred 3×3 mesh, and the Coulomb kernel cut off across the vacuum. The PAW files are Mo_sv, Si_GW, C, H and Cl_GW. Each energy is the difference of two self-consistent total energies, with and without the hole (ΔSCF). The hole is spherical and has no spin, and the rest of the core is frozen. The runs have no spin. The electron goes to the Fermi level. Our own classical correction, for a charge and its mirror image with the calculated dipole, takes out the repulsion of the hole's periodic images. Charges are Bader's, from critic2, and count the hole's own. They're only a rough guide to a shift, since a hole makes its atom's basin swell, and the border between two atoms of one element moves easily. So a species' gain of Bader electrons overstates what the hole draws from the slab, most of all where its atom is bonded to the surface. A bond here is a distance within about 0.4 Å of the sum of two covalent radii. For H that is 0.3 Å, so a line's fragment may be named without an H that bridges to the surface.", "scale": "The calculation gives only differences, so each functional is made to match one measured line of each element, which no shift depends on: Si 2p3/2 at 107.1 eV in SiH4 gas (our estimate from the 107.3 eV that Ozaki et al., 2016 give for Si 2p, which we take for the doublet's centre); Cl 2p3/2 at 207.39 eV in HCl gas (as given by Beach, 1985); C 1s at 290.84 eV in CH4 gas (as given by Wang and Chong, 2025); Mo 3d5/2 at 227.9 eV from the Fermi level in molybdenum (as given by the X-Ray Data Booklet).", "known_errors": "Our lab check was on faces of metals, clean and with atoms or small molecules. r²SCAN missed 19 measured shifts of the substrate's own top atoms by 0.07 eV on average, or 20% of their mean size (RPBE by 0.06 eV and PBEsol by 0.06 eV), and by 0.1 at most, and had the right sign in 15 of the 15 of 0.2 eV or more. It missed 34 binding energies by 0.20 eV on average, or 0.05% (RPBE by 0.26 eV and PBEsol by 0.27 eV), and by 0.7 at most. In a change of those from one species or surface to another it missed by 0.29 eV, or 23% of the changes' mean size. That met our own marks. It had no case like this one, with such a species on this sort of substrate, so these values' errors may be larger. On the molecules by which we chose the PAW files, r²SCAN's shifts differed on average from those of all-electron PySCF, whose whole core relaxes, by 0.18 eV for Si (7%; 6 molecules; 0.11 eV in the final-state part alone), 0.09 eV for Cl (3%; 7 molecules; 0.03 eV in the final-state part alone), 0.05 eV for C (1%; 10 molecules; 0.03 eV in the final-state part alone) and 0.17 eV for Mo (3%; 4 molecules; 0.04 eV in the final-state part alone). In tests on Al, Cu or Ru, a line moved by 0.02 eV on average and 0.07 at most with the holes twice as far apart, at the same coverage (6 holes, in PBEsol); by 0.01 eV on average and 0.02 at most with a finer k-mesh (6 holes, in PBEsol); by 0.04 eV on average and 0.14 at most with a cutoff of 600 eV and exact projectors (6 holes, in r²SCAN). At the top of a tall species the holes' distance moved one by 0.11 eV. No thicker slab of a metal was tested. No shift of a surface species from a free molecule was checked against measurements, and such a one also has the error of the face's vacuum level. The lines are for this coverage, and include the field of the species in the other cells. In three PBEsol tests outside metals, a quarter of the coverage moved a line by 0.14 to 0.37 eV, or 14 to 27% of the species' change to the vacuum level. A line also depends on its structure: bonds 0.02 Å shorter moved one molecule's Hf 4f by 0.22 eV.", "substrate": {"about": "Its own lines are of a hole in a supercell of 64 atoms of the bulk crystal, at the slab's calculated lattice. The scales' crystals have lattices of their own, so even a pure metal's line can differ a little from the one that sets its scale.", "binding_energy_eV": {"Mo 3d5/2": {"r²SCAN": 227.9, "RPBE": 227.9, "PBEsol": 227.9}}, "clean_face's_work_function_eV": {"r²SCAN": 4.63, "RPBE": 4.45, "PBEsol": 4.74}, "work_function_with_the_species_in_r²SCAN_eV": 4.29}, "lines": [{"line": "Si 2p3/2", "atom": "Si1", "which_is": "Si in C3H7Si, bonded to C, and to 4 Mo of the surface", "atoms_like_it_with_itself": 1, "bond_lengths_ang": {"C": [1.88], "surface Mo": [2.46, 2.47, 2.67, 2.75]}, "height_over_the_clean_face's_outermost_heavy_atom_ang": 1.8, "binding_energy_eV": {"r²SCAN": 98.52, "RPBE": 98.64, "PBEsol": 98.78}, "shifts": [{"from": "free Si(nPr)Cl3's Si bonded to C and 3 Cl", "eV": {"r²SCAN": -5.75, "RPBE": -5.59, "PBEsol": -5.23}, "initial-state_part_in_r²SCAN_eV": -2.39, "final-state_part_in_r²SCAN_eV": -3.36}], "in_r²SCAN": {"bader_charge_without_and_with_the_hole_e": [0.42, -0.32], "species'_gain_of_bader_electrons_with_the_hole": 1.38, "correction_for_the_hole's_images_already_included_eV": 0.0}}, {"line": "Cl 2p3/2", "atom": "Cl2", "which_is": "Cl, bonded to 3 Mo of the surface", "atoms_like_it_with_itself": 3, "bond_lengths_ang": {"surface Mo": [2.49, 2.59, 2.59]}, "height_over_the_clean_face's_outermost_heavy_atom_ang": 2.0, "binding_energy_eV": {"r²SCAN": 199.26, "RPBE": 199.3, "PBEsol": 199.34}, "shifts": [{"from": "free Si(nPr)Cl3's Cl bonded to Si", "eV": {"r²SCAN": -2.26, "RPBE": -2.3, "PBEsol": -2.05}, "initial-state_part_in_r²SCAN_eV": 0.89, "final-state_part_in_r²SCAN_eV": -3.15}], "in_r²SCAN": {"bader_charge_without_and_with_the_hole_e": [-0.64, -0.11], "species'_gain_of_bader_electrons_with_the_hole": 0.53, "range_of_the_like_atoms'_initial-state_shifts_from_this_one_eV": [-0.03, 0.09], "correction_for_the_hole's_images_already_included_eV": 0.0}}, {"line": "C 1s", "atom": "C3", "which_is": "C in C3H7Si, bonded to 2 H, C and Si", "atoms_like_it_with_itself": 1, "bond_lengths_ang": {"H": [1.1, 1.1], "C": [1.53], "Si": [1.88]}, "height_over_the_clean_face's_outermost_heavy_atom_ang": 3.7, "binding_energy_eV": {"r²SCAN": 283.82, "RPBE": 283.9, "PBEsol": 283.94}, "shifts": [{"from": "free Si(nPr)Cl3's C bonded to 2 H, C and Si", "eV": {"r²SCAN": -2.16, "RPBE": -2.21, "PBEsol": -2.01}, "initial-state_part_in_r²SCAN_eV": -0.05, "final-state_part_in_r²SCAN_eV": -2.11}], "in_r²SCAN": {"bader_charge_without_and_with_the_hole_e": [-0.72, -1.34], "species'_gain_of_bader_electrons_with_the_hole": 0.85, "correction_for_the_hole's_images_already_included_eV": -0.11}}, {"line": "C 1s", "atom": "C4", "which_is": "C in C3H7Si, bonded to 2 H and 2 C", "atoms_like_it_with_itself": 1, "bond_lengths_ang": {"H": [1.1, 1.1], "C": [1.52, 1.53]}, "height_over_the_clean_face's_outermost_heavy_atom_ang": 4.2, "doubt": "The hole draws much of an electron from the slab, although it lies over 4 Å above the surface. That state may be weak in a spectrum, whose main line would then lie higher.", "binding_energy_eV": {"r²SCAN": 284.69, "RPBE": 284.76, "PBEsol": 284.74}, "shifts": [{"from": "free Si(nPr)Cl3's C bonded to 2 H and 2 C", "eV": {"r²SCAN": -1.69, "RPBE": -1.74, "PBEsol": -1.58}, "initial-state_part_in_r²SCAN_eV": -0.01, "final-state_part_in_r²SCAN_eV": -1.68}], "in_r²SCAN": {"bader_charge_without_and_with_the_hole_e": [0.07, -1.03], "species'_gain_of_bader_electrons_with_the_hole": 0.71, "correction_for_the_hole's_images_already_included_eV": -0.21}}, {"line": "C 1s", "atom": "C5", "which_is": "C in C3H7Si, bonded to 3 H and C", "atoms_like_it_with_itself": 1, "bond_lengths_ang": {"H": [1.09, 1.09, 1.09], "C": [1.52]}, "height_over_the_clean_face's_outermost_heavy_atom_ang": 5.7, "doubt": "With a hole in every cell the work function is under 2 eV, so the species probably draws too many electrons. In one such test, putting the holes twice as far apart cut those by 30%, and the line by 0.11 eV. The hole draws much of an electron from the slab, although it lies over 4 Å above the surface. That state may be weak in a spectrum, whose main line would then lie higher.", "binding_energy_eV": {"r²SCAN": 285.18, "RPBE": 285.25, "PBEsol": 285.19}, "shifts": [{"from": "free Si(nPr)Cl3's C bonded to 3 H and C", "eV": {"r²SCAN": -0.97, "RPBE": -1.04, "PBEsol": -0.87}, "initial-state_part_in_r²SCAN_eV": 0.06, "final-state_part_in_r²SCAN_eV": -1.03}], "in_r²SCAN": {"bader_charge_without_and_with_the_hole_e": [0.02, -1.1], "species'_gain_of_bader_electrons_with_the_hole": 0.73, "correction_for_the_hole's_images_already_included_eV": -0.34}}, {"line": "Mo 3d5/2", "atom": "Mo6", "which_is": "surface Mo bonded to 10 Mo, and to Cl and Si of the species", "atoms_like_it_with_itself": 2, "bond_lengths_ang": {"Mo": "2.66 to 3.24", "species Cl": [2.52], "species Si": [2.67]}, "height_over_the_clean_face's_outermost_heavy_atom_ang": 0.2, "binding_energy_eV": {"r²SCAN": 227.85, "RPBE": 227.83, "PBEsol": 227.83}, "shifts": [{"from": "the substrate's own line", "eV": {"r²SCAN": -0.05, "RPBE": -0.07, "PBEsol": -0.07}, "initial-state_part_in_r²SCAN_eV": 0.04, "final-state_part_in_r²SCAN_eV": -0.09}], "in_r²SCAN": {"bader_charge_without_and_with_the_hole_e": [0.27, -0.18], "correction_for_the_hole's_images_already_included_eV": 0.0}}, {"line": "Mo 3d5/2", "atom": "Mo7", "which_is": "surface Mo bonded to 10 Mo, and to Si of the species", "atoms_like_it_with_itself": 2, "bond_lengths_ang": {"Mo": "2.64 to 3.25", "species Si": [2.46]}, "height_over_the_clean_face's_outermost_heavy_atom_ang": 0.0, "binding_energy_eV": {"r²SCAN": 227.58, "RPBE": 227.58, "PBEsol": 227.57}, "shifts": [{"from": "the substrate's own line", "eV": {"r²SCAN": -0.31, "RPBE": -0.32, "PBEsol": -0.32}, "initial-state_part_in_r²SCAN_eV": -0.28, "final-state_part_in_r²SCAN_eV": -0.03}], "in_r²SCAN": {"bader_charge_without_and_with_the_hole_e": [0.0, -0.48], "correction_for_the_hole's_images_already_included_eV": 0.0}}, {"line": "Mo 3d5/2", "atom": "Mo8", "which_is": "surface Mo bonded to 10 Mo, and to Cl of the species", "atoms_like_it_with_itself": 7, "bond_lengths_ang": {"Mo": "2.63 to 3.18", "species Cl": [2.59]}, "height_over_the_clean_face's_outermost_heavy_atom_ang": 0.0, "binding_energy_eV": {"r²SCAN": 227.73, "RPBE": 227.71, "PBEsol": 227.72}, "shifts": [{"from": "the substrate's own line", "eV": {"r²SCAN": -0.17, "RPBE": -0.18, "PBEsol": -0.17}, "initial-state_part_in_r²SCAN_eV": -0.01, "final-state_part_in_r²SCAN_eV": -0.16}], "in_r²SCAN": {"bader_charge_without_and_with_the_hole_e": [0.13, -0.29], "range_of_the_like_atoms'_initial-state_shifts_from_this_one_eV": [-0.04, 0.03], "correction_for_the_hole's_images_already_included_eV": 0.0}}], "agreement_of_the_functionals": {"shifts_whose_sign_they_agree_on": 7, "shifts_whose_sign_they_disagree_on": 0, "other_shifts_within_0.1_eV_of_zero_in_one_or_more": 1, "their_mean_span": "0.17 eV, or 10% of the shifts' mean size"}, "clean_face's_top_atoms'_binding_energies_in_r²SCAN_eV": ["Mo bonded to 10 Mo, 0.0 Å deep: 227.71", "Mo bonded to 14 Mo, 2.1 Å deep: 228.03"], "structure": {"about": "In Å, with z along the outward normal. The atoms with lines are numbered, and the rest of the species and the slab's nearest atoms follow.", "cell_ang": [[10.891, 0.0, 0.0], [-3.63, 10.268, 0.0], [0.0, 0.0, 23.0]], "atoms": ["Si1 0.00 0.00 0.00", "Cl2 6.91 -2.94 0.13", "C3 -0.17 -0.01 1.88", "C4 -1.45 -0.70 2.34", "C5 -1.59 -0.71 3.86", "Mo6 1.70 -1.20 -1.67", "Mo7 -0.96 -1.28 -1.87", "Mo8 7.16 -1.22 -1.79", "H -1.60 0.31 4.26", "H -0.75 -1.24 4.32", "H -2.51 -1.20 4.17", "H -1.48 -1.72 1.96", "H -2.32 -0.19 1.89", "H 0.72 -0.51 2.29", "H -0.13 1.03 2.23", "Cl -1.59 3.17 0.15", "Cl 3.12 -2.20 0.16", "Mo -2.84 3.94 -1.81", "Mo 0.96 1.34 -1.85", "Mo 8.20 -3.86 -1.80", "Mo 2.72 -3.79 -1.83", "Mo 4.45 -1.21 -1.80", "Mo -0.01 3.85 -1.78", "Mo 5.45 -3.85 -1.81", "Mo -1.77 1.27 -1.67", "Mo 6.33 1.28 -1.84", "Mo -1.88 -2.55 -4.00", "Mo -0.04 0.03 -3.97", "Mo 6.31 -2.53 -3.94", "Mo -0.04 -3.81 -1.86", "Mo 8.13 0.04 -3.98", "Mo 0.88 -2.54 -3.97", "Mo 2.70 0.03 -3.97", "Mo 5.43 0.05 -3.99", "Mo 3.61 1.32 -1.84", "Mo 3.59 -2.53 -3.95"]}, "run_times": ["the ground state of a slab in VASP, in PBEsol and then RPBE and then r²SCAN (78 atoms): 1,738 s on 16 vCPUs (AMD EPYC).", "a core hole of a slab in VASP, in PBEsol and then RPBE and then r²SCAN, 8 runs (78 atoms): 2,042 to 4,987 s each on 16 vCPUs (AMD EPYC, Intel Xeon)."]}